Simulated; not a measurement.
{"formula": "Hf3Pt4Zn2", "space_group": "C2/m", "property": "orbital make-up of the electronic states", "method": {"name": "r²SCAN, with Löwdin's projections of the states", "program": "our DFT code", "known_error": "In our tests on 61 crystals, our DFT code and VASP agreed within 0.05 eV on a centre and 1 point on a share nine times in ten, but another choice of orbitals often changes a share by 10 to 60% of itself, and typically moves a centre by 0.1 eV, or by 0.3 for an early metal's d and 0.7 for a metal's p."}, "notes": ["Our DFT code projects the states on free atoms' orbitals, made orthogonal by Löwdin's method, and our own script averages over energy, so counts and shares are approximate.", "A shell's centre is the mean energy of the middle 80% of its filled states, over all its element's atoms, and its marks are the means around their 10% and 90% points. Its count includes its share of the bonds, so a formally empty shell has one too.", "In our tests against measurement (in arXiv:1505.05245 and arXiv:2007.11150), r²SCAN put the d states of Zn and Cd 1.6 to 3.2 eV too high.", "Energies are from the Fermi level, and states are counted down to −12 eV, or −17 for Hf 5d and Zn 3d. A shell may have gaps between its marks, so its centre is a mean and needn't be a level. Weight in a distant band can pull a mark far out, and the centre too.", "Densities of states are of both spins, and are converged to about 5%, except beside narrow peaks and in dips. Those at the Fermi level are averaged over about 0.1 eV, so beside a steep edge they take in its tail.", "The rest of the states lies in shells that aren't named, such as most elements' outer s, or in no orbital, as between the atoms. Most metals' empty p shells aren't projected on, so their neighbours' counts and shares take in part of that weight.", "These states are calculated without spin–orbit coupling, which would split Hf 5d and Pt 5d."], "values": {"filled_shells": {"Hf 5d": {"electrons_per_atom": 3.0, "centre_eV": -3.28, "lower_mark_eV": -6.2, "upper_mark_eV": -0.5}, "Pt 5d": {"electrons_per_atom": 9.0, "centre_eV": -4.0, "lower_mark_eV": -5.6, "upper_mark_eV": -2.2}, "Zn 3d": {"electrons_per_atom": 10.0, "centre_eV": -7.61, "lower_mark_eV": -7.9, "upper_mark_eV": -6.9}}, "states_at_the_fermi_level_per_eV_per_atom": 0.5, "mean_states_per_eV_per_atom_in_ranges_from_the_fermi_level": {"−1.5 to 0 eV": 0.46, "−0.3 to 0 eV": 0.46, "0 to 0.3 eV": 0.56, "0 to 1.5 eV": 0.48}, "shares_at_the_fermi_level_percent": {"Hf 5d": 53, "Pt 5d": 18, "the rest": 28}, "states_at_the_fermi_level_per_eV_per_atom_of_its_element": {"Hf 5d": 0.8, "Pt 5d": 0.21, "Zn 3d": 0.008}}, "structure": {"cell": {"a": 8.109, "b": 4.664, "c": 8.42, "beta": 102.08}, "sites": [["Hf", "2a", 0, 0, 0], ["Hf", "4i", 0.3692, 0, 0.2551], ["Pt", "4i", 0.0452, 0, 0.3303], ["Pt", "4i", 0.3124, 0, 0.9241], ["Zn", "4i", 0.2707, 0, 0.5945]], "relaxed_in": "r²SCAN", "starting_structure": "a calculated one from the Alexandria database"}, "ground_state": {"method": "r²SCAN", "program": "our DFT code", "energy_above_hull_meV_per_atom": 87, "magnetic_order": "none"}, "notes_on_the_results": {"notes": ["Within 1.5 eV of the Fermi level the density of states, per eV and atom and averaged over about 0.1 eV, is highest (0.70) at the upper end of that range. Within 1.5 eV of the Fermi level it is lowest (0.35) at +1.10 eV."]}, "run_times": {"this_property": ["Our DFT code, r²SCAN single point with density of states (9 atoms, 405 k-points, 2,312-point k-mesh for the density of states): 31 s on 16 vCPUs (AMD EPYC)."]}}